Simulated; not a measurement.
{"formula": "Pr4Y11S22", "space_group": "C2/m", "property": "orbital make-up of the electronic states", "method": {"name": "r²SCAN, with Löwdin's projections of the states", "program": "our DFT code", "known_error": "In our tests on 61 crystals, our DFT code and VASP agreed within 0.05 eV on a centre and 1 point on a share nine times in ten, but another choice of orbitals often changes a share by 10 to 60% of itself, and typically moves a centre by 0.1 eV, or by 0.3 for an early metal's d and 0.7 for a metal's p."}, "notes": ["Our DFT code projects the states on free atoms' orbitals, made orthogonal by Löwdin's method, and our own script averages over energy, so counts and shares are approximate.", "A shell's centre is the mean energy of the middle 80% of its filled states, over all its element's atoms, and its marks are the means around their 10% and 90% points. Its count includes its share of the bonds, so a formally empty shell has one too.", "Energies are from the Fermi level, and states are counted down to −17 eV. A shell may have gaps between its marks, so its centre is a mean and needn't be a level. Weight in a distant band can pull a mark far out, and the centre too.", "Densities of states are of both spins, and are converged to about 5%, except beside narrow peaks and in dips. Those at the Fermi level are averaged over about 0.1 eV, so beside a steep edge they take in its tail.", "The rest of the states lies in shells that aren't named, such as most elements' outer s, or in no orbital, as between the atoms. Most metals' empty p shells aren't projected on, so their neighbours' counts and shares take in part of that weight.", "The d shells of Pr and Y are wide enough to take in part of the neighbours' states, so their weight in the filled states and at the Fermi level can be too high.", "The remaining notes are on the crystal's structure and ground state.", "Pr is calculated as trivalent, with its 4f electrons held in the core, so their moment and levels are left out. Its PAW file is pslibrary's, regenerated with an added f projector that was set by agreement with VASP."], "values": {"filled_shells": {"Pr 5d": {"electrons_per_atom": 1.8, "centre_eV": null, "lower_mark_eV": null, "upper_mark_eV": -2.2}, "Y 4d": {"electrons_per_atom": 1.7, "centre_eV": null, "lower_mark_eV": null, "upper_mark_eV": -2.9}, "S 3p": {"electrons_per_atom": 4.8, "centre_eV": -3.89, "lower_mark_eV": -5.2, "upper_mark_eV": -2.6}}, "states_at_the_fermi_level_per_eV_per_atom": 0.069, "mean_states_per_eV_per_atom_in_ranges_from_the_fermi_level": {"−1.5 to 0 eV": 0.018, "−0.3 to 0 eV": 0.06, "0 to 0.3 eV": 0.084, "0 to 1.5 eV": 0.28}, "shares_at_the_fermi_level_percent": {"Pr 5d": 43, "Y 4d": 40, "S 3p": 11, "the rest": 5}, "states_at_the_fermi_level_per_eV_per_atom_of_its_element": {"Pr 5d": 0.27, "Y 4d": 0.093, "S 3p": 0.013}}, "structure": {"cell": {"a": 39.385, "b": 3.972, "c": 11.416, "beta": 91.77}, "sites": [["Pr", "4i", 0.1048, 0, 0.0108], ["Pr", "4i", 0.3676, 0, 0.3496], ["Y", "2a", 0, 0, 0], ["Y", "4i", 0.0702, 0, 0.3584], ["Y", "4i", 0.2022, 0, 0.9418], ["Y", "4i", 0.2645, 0, 0.3523], ["Y", "4i", 0.3417, 0, 0.6994], ["Y", "4i", 0.4614, 0, 0.2711], ["S", "4i", 0.0077, 0, 0.2406], ["S", "4i", 0.0878, 0, 0.7534], ["S", "4i", 0.1354, 0, 0.4519], ["S", "4i", 0.1686, 0, 0.1501], ["S", "4i", 0.1884, 0, 0.6906], ["S", "4i", 0.2552, 0, 0.1198], ["S", "4i", 0.2795, 0, 0.5915], ["S", "4i", 0.3504, 0, 0.0934], ["S", "4i", 0.4067, 0, 0.7894], ["S", "4i", 0.4425, 0, 0.4926], ["S", "4i", 0.453, 0, 0.031]], "relaxed_in": "r²SCAN", "starting_structure": "a calculated one from the Materials Project"}, "ground_state": {"method": "r²SCAN", "program": "our DFT code", "energy_above_hull_meV_per_atom": 0, "magnetic_order_without_4f_moments": "none"}, "notes_on_the_results": {"notes": ["Part of Pr 5d lies far down, among the s bands, which pull its lower mark down to −12.0 eV, and can pull its centre too, which comes out at −4.79 eV, so neither is given as a value.", "Part of Y 4d lies far down, among the s bands, which pull its lower mark down to −13.4 eV, and can pull its centre too, which comes out at −5.13 eV, so neither is given as a value.", "Within 1.5 eV of the Fermi level the density of states, per eV and atom and averaged over about 0.1 eV, is highest (0.67) at +1.30 eV. Unaveraged, it is under 0.002, as in a gap or a very light band, from about −1.79 to −0.59 eV.", "The remaining notes are on the crystal's structure and ground state.", "The ground state's Fermi level lies about 0.6 eV above a gap of about 1.2 eV, with 1 electron between them for every 37 atoms."]}, "run_times": {"this_property": ["Our DFT code, r²SCAN single point with density of states (37 atoms, 243 k-points, 1,734-point k-mesh for the density of states): 14 min on 16 vCPUs (AMD EPYC)."]}}